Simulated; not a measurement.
{"formula": "ZrIr4Ga3", "space_group": "P4/mmm", "property": "relaxed structure and formation energy", "method": {"name": "r²SCAN", "program": "our DFT code", "known_error": "On alloys and other crystals with few anions or none in our tests, it missed measured formation enthalpies by 0.05 eV per atom and volumes by 1.5% on average. Its competing phases and elements may have used any of our builds. Put on one zero, their energies agreed within 0.13 meV per atom in nine of ten, but about one magnetic run in fifty ended in another state."}, "notes": ["A learned potential took the relaxation's first steps, and DFT finished it. No distortion of lower symmetry was looked for, except any that an order of spins or orbitals brings, so the crystal may be unstable against one.", "The values with spin–orbit coupling rest on a further run, with no atom moved. All the others leave it out. In our tests on six compounds, our DFT code and VASP differed by 0.01 eV per atom on average in the coupling's effect on the formation energy.", "The hull is built from a list of measured and predicted phases of these elements, in the same method. Most of those were relaxed by a learned potential and then loosely by DFT, which in a few left the potential's cell as it was.", "In our tests the cohesive energies of 22 transition metals missed by 0.4 eV per atom on average, and a compound carries its elements' errors in proportion.", "The states at the Fermi level are averaged over about 0.1 eV.", "A label such as Ga1 counts that element's sites, in the structure's order.", "The formation energy is relative to ω-Zr (lower in r²SCAN than its usual form), fcc Ir and α-Ga.", "Our list of phases has no other structure of this formula, so none was compared."], "structure": {"cell": {"a": 4.161, "c": 6.848}, "sites": [["Zr", "1a", 0, 0, 0], ["Ir", "4i", 0, 0.5, 0.2685], ["Ga", "1b", 0, 0, 0.5], ["Ga", "1c", 0.5, 0.5, 0], ["Ga", "1d", 0.5, 0.5, 0.5]], "relaxed_in": "r²SCAN", "before_relaxation": {"source": "a calculated one from the Alexandria database", "space_group": "P4/mmm", "cell": {"a": 4.196, "c": 6.924}, "sites": [["Zr", "1a", 0, 0, 0], ["Ir", "4i", 0, 0.5, 0.2679], ["Ga", "1b", 0, 0, 0.5], ["Ga", "1c", 0.5, 0.5, 0], ["Ga", "1d", 0.5, 0.5, 0.5]]}}, "values": {"formation_energy_eV_per_atom": -0.642, "energy_above_hull_meV_per_atom": 43, "cohesive_energy_eV_per_atom": 5.98, "band_gap_eV": 0.0, "states_at_fermi_level_per_eV_per_atom": 0.29, "unenhanced_sommerfeld_coefficient_mJ_per_K2_per_mol_of_atoms": 0.69, "density_g_per_cm3": 14.98, "volume_Å3_per_atom": 14.82, "magnetic_order": "none", "formation_energy_with_spin_orbit_eV_per_atom": -0.616, "band_gap_with_spin_orbit_eV": 0.0, "states_at_fermi_level_with_spin_orbit_per_eV_per_atom": 0.31, "dimensions_of_bonding": 3, "is_polar": false, "nearest_neighbours_Å": {"Ir–Ga": 2.62, "Zr–Ir": 2.78}, "neighbours": {"Zr": "8 Ir at 2.78 Å and 4 Ga at 2.94 Å [cuboctahedron]", "Ir": "6 Ga (4 at 2.62 and 2 at 2.78 Å), 2 Zr at 2.78 Å and 4 Ir at 2.94 Å", "Ga1": "8 Ir at 2.62 Å and 4 Ga at 2.94 Å [distorted cuboctahedron]", "Ga2": "8 Ir at 2.78 Å and 4 Zr at 2.94 Å [cuboctahedron]", "Ga3": "8 Ir at 2.62 Å and 4 Ga at 2.94 Å [distorted cuboctahedron]"}, "lowest_mixture_of_other_formulas": [{"formula": "Ir3Ga5", "space_group": "P-4n2", "share_of_atoms": 0.5, "formation_energy_eV_per_atom": -0.517, "structure_is_from": "the Materials Project"}, {"formula": "Zr2Ir5Ga", "space_group": "Pbam", "share_of_atoms": 0.5, "formation_energy_eV_per_atom": -0.852, "structure_is_by_analogy": true}], "energy_above_that_mixture_meV_per_atom": 43}, "notes_on_the_results": {"notes": ["No lower state came from starting with parallel spins."]}, "run_times": {"relaxation_and_ground_state": ["The learned potential PET-MAD, first guess at the structure, which DFT may not use (8 atoms): 11 s on 4 vCPUs (AMD EPYC).", "Our DFT code, r²SCAN single point, 5 runs (8 atoms): from 6 s (294 k-points, light settings) to 14 s (720 k-points) on 4 vCPUs (AMD EPYC), summing to 53 s.", "Our DFT code, r²SCAN relaxation (8 atoms, 384 k-points, 5 steps): 16 s on 4 vCPUs (AMD EPYC).", "Our DFT code, r²SCAN relaxation (8 atoms, 720 k-points, 4 steps): 10 s on 16 vCPUs (AMD EPYC).", "Our DFT code, r²SCAN single point with band energies (8 atoms, 384 k-points, bands at 186 k-points): 20 s on 4 vCPUs (AMD EPYC).", "Our DFT code, r²SCAN single point with density of states (8 atoms, 245 k-points, 1,960-point k-mesh for the density of states): 17 s on 4 vCPUs (AMD EPYC).", "Our DFT code, r²SCAN+SOC single point with density of states (8 atoms, 245 k-points, 1,960-point k-mesh for the density of states): 21 s on 16 vCPUs (AMD EPYC).", "Together these used 16 vCPU-minutes."]}}